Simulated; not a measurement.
{"formula": "SrAgP", "space_group": "P6_3/mmc", "property": "quasiparticle band gap", "method": {"name": "G₀W₀ from r²SCAN with the DFT code's correction for the incomplete basis, without phonons or spin–orbit coupling, but for the values that name the coupling", "program": "The DFT code, with the basis correction from", "known_error": "In our tests on 29 compounds of Ag, G₀W₀ from r²SCAN with the basis correction and the self-energy's diagonal alone missed 16 measured band gaps by 0.2 eV on average (by 7% in the median) and by 0.4 at worst, and was too wide in 4 and too narrow in 12. It lay from 0.27 eV below to 0.70 eV above the 13 measured optical gaps, which excitons can lower, and differed from them by 9% in the median. Spin–orbit coupling was included in those tests."}, "notes": ["For the gap with spin–orbit coupling, each band edge is moved as the coupling moves it in r²SCAN."], "values": {"band_gap_eV": 0.95, "gap_type": "direct", "valence_top_at": "Γ", "conduction_bottom_at": "Γ", "least_direct_gap_eV": 0.95, "numerical_error_eV": 0.25, "quasiparticle_weight_at_valence_top": 0.76, "quasiparticle_weight_at_conduction_bottom": 0.78, "gap_between_the_same_states_in_r²SCAN_eV": 0.59, "gap_between_the_same_states_with_bare_exchange_eV": 5.5, "band_gap_with_spin_orbit_eV": 0.94, "least_direct_gap_with_spin_orbit_eV": 0.94}, "structure": {"cell": {"a": 4.407, "c": 8.321}, "sites": [["Sr", "2a", 0, 0, 0], ["Ag", "2c", "1/3", "2/3", 0.25], ["P", "2d", "1/3", "2/3", 0.75]], "relaxed_in": "r²SCAN", "starting_structure": "a measured one from the Crystallography Open Database"}, "ground_state": {"method": "r²SCAN", "program": "dft", "energy_above_hull_meV_per_atom": 0, "band_gap_eV": 0.59, "magnetic_order": "none"}, "notes_on_the_results": {"notes": ["On 432 k-points, with the screening and the empty bands cut off at 100 eV, G₀W₀'s gap is an unconverged 0.73 eV between the final edge states. Extrapolating the mesh, from 108 and 432 points, changes that by +0.01 eV. The DFT code's own correction for the incomplete basis, taken from two further runs on that finer mesh, one without it and one with it and with the program's own choice of bands and screening cutoff, changes it by +0.21 eV. The numerical error is about ±0.25 eV, mostly from the basis. The basis's share of that error isn't measured for this crystal, but is taken as 40% of the correction, and at least 0.25 eV.", "The compact d levels of Ag converge very slowly with the basis in GW, so where they form a band edge, the gap rests on the DFT code's correction for that basis, and may be off by a few tenths of an eV.", "Spin–orbit coupling changes r²SCAN's gap by under 0.02 eV.", "As is usual, this G₀W₀ takes only the self-energy's diagonal, and linearises the quasiparticle equation. The weights Z are from the runs without the basis correction.", "The DFT code gives the quasiparticle levels and their correction for the basis, and our own scripts extrapolate them in k-points and interpolate them onto a denser mesh of k-points."]}, "run_times": {"this_property": ["G₀W₀@r²SCAN quasiparticle energies with their ground state, 2 runs (6 atoms, 352 bands, 100 eV screening cutoff): 28 s (108 k-points) and 31 s (4×4×4 k-mesh) on 4 vCPUs (AMD EPYC).", "G₀W₀@r²SCAN quasiparticle energies with their ground state (6 atoms, 432 k-points, 352 bands, 100 eV screening cutoff): 23 s on 60 vCPUs (AMD EPYC).", "r²SCAN single point with band energies, 2 runs (6 atoms, 196 k-points): 4 s (bands at 37 k-points) and 5 s (bands at 18 k-points) on 4 vCPUs (AMD EPYC 9R45).", "G₀W₀@r²SCAN quasiparticle energies without the basis correction, with their ground state (6 atoms, 432 k-points, 352 bands, 100 eV screening cutoff): 14 min on 4 vCPUs (Intel Xeon).", "G₀W₀@r²SCAN quasiparticle energies with the basis correction, with their ground state (6 atoms, 432 k-points, 222 bands, 100 eV screening cutoff): 12 min on 4 vCPUs (Intel Xeon).", "r²SCAN+SOC single point with band energies (6 atoms, 144 k-points, with a search for the band edges over many further k-points): 9 s on 16 vCPUs (AMD EPYC).", "Together these used 2.2 vCPU-hours."]}}